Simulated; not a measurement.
{"material": "CuPd(110) on AlN(10−10) (wurtzite structure)", "family": "metal films on covalent crystals", "design": {"metal": "CuPd(110)", "substrate": "AlN(10-10)"}, "interface": "CuPd(110) on AlN(10−10) (wurtzite structure)", "metal_structure": "caesium chloride", "model": "A clean film on a clean face, at 0 K. It is strained to a common cell with at least six of its atoms to a layer, and never to a smaller one or a multiple of that, even where the two lattices match, so it usually meets the face at many different sites. The work of adhesion is the work to part them, or twice the metal's surface energy if that is less. The contact angle follows from it by the Young–Dupré equation.", "method": "r²SCAN+rVV10 with PAW at 450 eV, in the DFT code. The learned potential PET-MAD searched for the face's reconstruction and the film's placing, and DFT relaxed the lowest that it found, with the ceramic's lower half held and the film's outer layers rigid. There is no dipole correction. Each material's crystal and surface energy, and an insulator's band edges, were calculated once beforehand, and aren't among this design's timed runs.", "check_against_measurements": {"summary": "This method failed its check. The work of adhesion was compared with published wetting, mostly read at second hand. Nearly all is of liquid drops, whose works were divided by 0.78, the median ratio of the liquids' measured tensions to the calculated surface energies. On 27 pairs, changes were 0.65 J/m² off, where 0.45 was allowed and predicting none gives 0.61, and the values were 0.7 J/m² too high on average, perhaps because the measured faces were oxidised. Changes of metal on one crystal were 0.44 off, against 0.70, and changes of crystal 0.92, against 0.36. The angle was not scored, and the height and the barrier are unchecked. Only six of the listed crystals were compared, and no film of Sb, Bi or a compound.", "properties": {}}, "warnings": ["The film is perfectly ordered, and none of its elements is let gather at a face. Its contact angle is only formal."], "work_of_adhesion_J_per_m2": 2.47, "work_to_part_J_per_m2": 2.47, "work_to_part_before_sides_relax_J_per_m2": 2.96, "work_to_part_by_PET_MAD_J_per_m2": 1.98, "given_back_as_sides_relax_J_per_m2": {"film": 0.12, "ceramic": 0.38}, "contact_angle_degrees": 75, "metal_surface_energy_J_per_m2": 1.95, "ceramic_surface_energy_mean_of_both_faces_J_per_m2": 2.61, "first_layer_above_highest_ceramic_atom_angstrom": 2.06, "first_layer_to_nearest_ceramic_atom": {"Cu–Al": {"least_angstrom": 2.47, "mean_angstrom": 2.67, "film_atoms": 6, "film_atoms_near_the_least": 4, "near_means_within_angstrom": 0.35}, "Cu–N": {"least_angstrom": 1.96, "mean_angstrom": 2.59, "film_atoms": 6, "film_atoms_near_the_least": 3, "near_means_within_angstrom": 0.35}, "Pd–Al": {"least_angstrom": 2.41, "mean_angstrom": 2.64, "film_atoms": 6, "film_atoms_near_the_least": 5, "near_means_within_angstrom": 0.35}, "Pd–N": {"least_angstrom": 2.15, "mean_angstrom": 2.73, "film_atoms": 6, "film_atoms_near_the_least": 2, "near_means_within_angstrom": 0.35}}, "in_the_top_angstrom_of_a_cell_of_the_bare_face": "2 N and 2 Al", "area_angstrom2": 77.1, "film_principal_strains": [0.0543, -0.0197], "angle_as_laid_between_film_shortest_in_plane_bond_and_face_shortest_repeat_degrees": 0.0, "k_mesh": [5, 2, 1], "electron_barrier_with_HSE06_edges_eV": 3.46, "ceramic_HSE06_gap_on_its_mesh_eV": 5.63, "barrier_range_over_the_middle_atoms_eV": 0.45, "barrier_definition": "The bulk's HSE06 conduction edge, lined up on the electrostatic potential at the slab's middle atoms, less the slab's r²SCAN+rVV10 Fermi level. The range is the span of those atoms' line-ups. That span is between single sites of a thin, relaxed slab, and isn't the mean's error. In 173 test designs the innermost atoms alone moved the mean by at most about 0.25 eV.", "bulk_HSE06_and_r2SCAN_edges_seconds_on_16_CPUs": 20, "crystals": ["CuPd is indexed in Pm-3m, with a = 2.966 Å, as DFT relaxed it. It started from the Crystallography Open Database's entry 9008813, which PET-MAD relaxed first."], "structure_relaxed_by_PET_MAD": {"cell_angstrom": [[3.103, 4.973, 0.0], [-12.412, 4.973, 0.0], [0.0, 0.0, 28.305]], "elements": ["Al", "Al", "Al", "Al", "Al", "N", "N", "N", "N", "N", "Al", "Al", "Al", "Al", "Al", "N", "N", "N", "N", "N", "Al", "Al", "Al", "Al", "Al", "N", "N", "N", "N", "N", "Al", "Al", "Al", "Al", "Al", "N", "N", "N", "N", "N", "Al", "Al", "Al", "Al", "Al", "N", "N", "N", "N", "N", "Al", "Al", "Al", "Al", "Al", "N", "N", "N", "N", "N", "Al", "Al", "Al", "Al", "Al", "N", "N", "N", "N", "N", "Al", "Al", "Al", "Al", "Al", "N", "N", "N", "N", "N", "Pd", "Pd", "Pd", "Pd", "Pd", "Pd", "Cu", "Cu", "Cu", "Cu", "Cu", "Cu", "Pd", "Pd", "Pd", "Pd", "Pd", "Pd", "Cu", "Cu", "Cu", "Cu", "Cu", "Cu", "Pd", "Pd", "Pd", "Pd", "Pd", "Pd", "Cu", "Cu", "Cu", "Cu", "Cu", "Cu", "Pd", "Pd", "Pd", "Pd", "Pd", "Pd", "Cu", "Cu", "Cu", "Cu", "Cu", "Cu"], "positions_angstrom": [[0.0, 0.126, 5.695], [-9.308, 5.099, 5.695], [-6.206, 5.099, 5.695], [0.0, 5.099, 5.695], [-3.103, 5.099, 5.695], [-9.309, 6.848, 5.5], [-6.206, 6.848, 5.5], [-3.103, 6.848, 5.5], [0.0, 1.876, 5.5], [-3.103, 1.876, 5.5], [-7.757, 7.432, 6.265], [-4.654, 7.432, 6.265], [-4.654, 2.459, 6.265], [-10.86, 7.432, 6.265], [-1.551, 2.459, 6.265], [-10.86, 4.358, 6.333], [-7.757, 4.358, 6.333], [-4.654, 4.358, 6.333], [1.552, 4.358, 6.333], [-1.551, 4.358, 6.333], [-10.86, 4.988, 8.169], [-7.757, 4.988, 8.169], [-4.654, 4.988, 8.169], [1.552, 4.988, 8.169], [-1.551, 4.988, 8.169], [-7.757, 6.874, 8.143], [-4.654, 6.874, 8.143], [-4.654, 1.901, 8.143], [-10.86, 6.874, 8.143], [-1.552, 1.901, 8.143], [-9.309, 7.455, 9.022], [-6.206, 7.456, 9.022], [-3.103, 7.456, 9.022], [0.0, 2.483, 9.022], [-3.103, 2.483, 9.022], [-9.309, 9.353, 9.022], [-9.309, 4.38, 9.022], [-6.206, 4.38, 9.022], [0.0, 4.38, 9.022], [-3.103, 4.38, 9.022], [-9.308, 9.953, 10.827], [-9.312, 4.978, 10.82], [-6.206, 4.97, 10.828], [-0.002, 4.979, 10.836], [-3.1, 4.97, 10.838], [-9.31, 6.873, 10.822], [-6.21, 6.866, 10.822], [-3.1, 6.867, 10.825], [0.001, 1.906, 10.825], [-3.099, 1.903, 10.833], [-7.761, 7.466, 11.7], [-4.658, 7.464, 11.687], [-4.655, 2.483, 11.713], [1.554, 2.502, 11.697], [-1.545, 2.501, 11.71], [-10.858, 4.385, 11.708], [-7.764, 4.383, 11.703], [-4.652, 4.377, 11.727], [1.552, 4.395, 11.722], [-1.55, 4.395, 11.754], [-10.85, 4.968, 13.519], [-7.784, 4.959, 13.514], [-4.662, 4.966, 13.538], [1.566, 4.99, 13.532], [-1.548, 4.965, 13.593], [-7.771, 6.84, 13.513], [-4.663, 6.84, 13.488], [-4.66, 1.876, 13.538], [-10.854, 6.849, 13.496], [-1.531, 1.902, 13.523], [-9.315, 7.481, 14.35], [-6.214, 7.458, 14.336], [-6.239, 2.514, 14.329], [0.039, 2.516, 14.368], [-3.094, 2.499, 14.365], [-9.294, 9.327, 14.311], [-9.318, 4.334, 14.348], [-6.232, 4.353, 14.303], [0.038, 4.371, 14.409], [-3.127, 4.358, 14.428], [-3.272, 1.777, 16.693], [-6.636, 4.224, 16.412], [-10.552, 6.793, 16.509], [-1.598, 4.104, 16.464], [-5.278, 6.777, 16.552], [-8.92, 9.191, 16.42], [-0.691, 1.602, 16.587], [-4.083, 4.314, 16.333], [-7.872, 6.662, 16.503], [0.895, 4.369, 16.312], [-2.682, 6.61, 16.62], [-9.331, 4.377, 16.316], [-1.682, 0.568, 18.646], [-5.178, 3.125, 18.584], [-8.921, 5.595, 18.586], [-0.009, 3.092, 18.562], [-3.771, 5.595, 18.647], [-7.255, 8.115, 18.526], [-2.611, 3.196, 18.638], [-6.367, 5.605, 18.592], [-9.85, 8.119, 18.589], [-1.212, 5.531, 18.634], [-4.674, 8.194, 18.566], [-11.516, 5.561, 18.593], [-3.274, 1.765, 20.708], [-6.894, 4.251, 20.708], [-10.514, 6.737, 20.708], [-1.722, 4.251, 20.708], [-5.342, 6.737, 20.708], [-8.962, 9.224, 20.708], [-0.688, 1.765, 20.708], [-4.308, 4.251, 20.708], [-7.928, 6.737, 20.708], [0.864, 4.251, 20.708], [-2.756, 6.737, 20.708], [-9.48, 4.251, 20.708], [-1.464, 0.522, 22.805], [-5.084, 3.008, 22.805], [-8.704, 5.494, 22.805], [0.088, 3.008, 22.805], [-3.532, 5.494, 22.805], [-7.152, 7.98, 22.805], [-2.498, 3.008, 22.805], [-6.118, 5.494, 22.805], [-9.738, 7.98, 22.805], [-0.946, 5.494, 22.805], [-4.566, 7.98, 22.805], [-11.29, 5.494, 22.805]]}, "structure_relaxed_by_DFT": {"cell_angstrom": [[3.103, 4.973, 0.0], [-12.412, 4.973, 0.0], [0.0, 0.0, 28.305]], "elements": ["Al", "Al", "Al", "Al", "Al", "N", "N", "N", "N", "N", "Al", "Al", "Al", "Al", "Al", "N", "N", "N", "N", "N", "Al", "Al", "Al", "Al", "Al", "N", "N", "N", "N", "N", "Al", "Al", "Al", "Al", "Al", "N", "N", "N", "N", "N", "Al", "Al", "Al", "Al", "Al", "N", "N", "N", "N", "N", "Al", "Al", "Al", "Al", "Al", "N", "N", "N", "N", "N", "Al", "Al", "Al", "Al", "Al", "N", "N", "N", "N", "N", "Al", "Al", "Al", "Al", "Al", "N", "N", "N", "N", "N", "Pd", "Pd", "Pd", "Pd", "Pd", "Pd", "Cu", "Cu", "Cu", "Cu", "Cu", "Cu", "Pd", "Pd", "Pd", "Pd", "Pd", "Pd", "Cu", "Cu", "Cu", "Cu", "Cu", "Cu", "Pd", "Pd", "Pd", "Pd", "Pd", "Pd", "Cu", "Cu", "Cu", "Cu", "Cu", "Cu", "Pd", "Pd", "Pd", "Pd", "Pd", "Pd", "Cu", "Cu", "Cu", "Cu", "Cu", "Cu"], "positions_angstrom": [[0.0, 0.126, 5.695], [-9.308, 5.099, 5.695], [-6.206, 5.099, 5.695], [0.0, 5.099, 5.695], [-3.103, 5.099, 5.695], [-9.309, 6.848, 5.5], [-6.206, 6.848, 5.5], [-3.103, 6.848, 5.5], [0.0, 1.876, 5.5], [-3.103, 1.876, 5.5], [-7.757, 7.432, 6.265], [-4.654, 7.432, 6.265], [-4.654, 2.459, 6.265], [-10.86, 7.432, 6.265], [-1.551, 2.459, 6.265], [-10.86, 4.358, 6.333], [-7.757, 4.358, 6.333], [-4.654, 4.358, 6.333], [1.552, 4.358, 6.333], [-1.551, 4.358, 6.333], [-10.86, 4.988, 8.169], [-7.757, 4.988, 8.169], [-4.654, 4.988, 8.169], [1.552, 4.988, 8.169], [-1.551, 4.988, 8.169], [-7.757, 6.874, 8.143], [-4.654, 6.874, 8.143], [-4.654, 1.901, 8.143], [-10.86, 6.874, 8.143], [-1.552, 1.901, 8.143], [-9.309, 7.455, 9.022], [-6.206, 7.456, 9.022], [-3.103, 7.456, 9.022], [0.0, 2.483, 9.022], [-3.103, 2.483, 9.022], [-9.309, 9.353, 9.022], [-9.309, 4.38, 9.022], [-6.206, 4.38, 9.022], [0.0, 4.38, 9.022], [-3.103, 4.38, 9.022], [-9.308, 9.948, 10.826], [-9.312, 4.975, 10.82], [-6.206, 4.97, 10.829], [-0.004, 4.976, 10.833], [-3.099, 4.97, 10.834], [-9.31, 6.871, 10.821], [-6.21, 6.865, 10.822], [-3.101, 6.867, 10.821], [0.0, 1.9, 10.821], [-3.099, 1.9, 10.827], [-7.76, 7.46, 11.707], [-4.658, 7.462, 11.692], [-4.654, 2.481, 11.71], [1.552, 2.495, 11.699], [-1.545, 2.494, 11.71], [-10.858, 4.379, 11.699], [-7.764, 4.38, 11.697], [-4.65, 4.374, 11.711], [1.549, 4.388, 11.71], [-1.55, 4.388, 11.742], [-10.852, 4.957, 13.517], [-7.779, 4.953, 13.516], [-4.659, 4.961, 13.524], [1.562, 4.978, 13.522], [-1.547, 4.958, 13.579], [-7.771, 6.833, 13.504], [-4.657, 6.835, 13.475], [-4.655, 1.867, 13.509], [-10.858, 6.838, 13.48], [-1.534, 1.89, 13.505], [-9.32, 7.465, 14.36], [-6.212, 7.44, 14.352], [-6.227, 2.499, 14.332], [0.034, 2.487, 14.383], [-3.093, 2.487, 14.362], [-9.301, 9.306, 14.277], [-9.318, 4.316, 14.325], [-6.222, 4.335, 14.272], [0.034, 4.345, 14.385], [-3.125, 4.341, 14.391], [-3.304, 1.796, 16.658], [-6.643, 4.217, 16.378], [-10.576, 6.824, 16.511], [-1.61, 4.137, 16.441], [-5.342, 6.778, 16.568], [-8.94, 9.222, 16.39], [-0.722, 1.637, 16.578], [-4.077, 4.36, 16.286], [-7.923, 6.666, 16.503], [0.869, 4.413, 16.262], [-2.736, 6.621, 16.613], [-9.346, 4.415, 16.282], [-1.66, 0.551, 18.592], [-5.13, 3.114, 18.534], [-8.915, 5.578, 18.554], [0.039, 3.088, 18.512], [-3.762, 5.572, 18.602], [-7.201, 8.095, 18.481], [-2.553, 3.163, 18.593], [-6.37, 5.566, 18.567], [-9.782, 8.106, 18.556], [-1.193, 5.525, 18.597], [-4.61, 8.179, 18.527], [-11.502, 5.541, 18.555], [-3.275, 1.773, 20.647], [-6.895, 4.259, 20.647], [-10.515, 6.746, 20.647], [-1.724, 4.259, 20.647], [-5.344, 6.746, 20.647], [-8.964, 9.232, 20.647], [-0.689, 1.773, 20.647], [-4.309, 4.259, 20.647], [-7.93, 6.746, 20.647], [0.862, 4.259, 20.647], [-2.758, 6.746, 20.647], [-9.481, 4.259, 20.647], [-1.465, 0.53, 22.744], [-5.085, 3.016, 22.744], [-8.705, 5.502, 22.744], [0.086, 3.016, 22.744], [-3.534, 5.502, 22.744], [-7.154, 7.989, 22.744], [-2.499, 3.016, 22.744], [-6.12, 5.502, 22.744], [-9.74, 7.989, 22.744], [-0.948, 5.502, 22.744], [-4.568, 7.989, 22.744], [-11.291, 5.502, 22.744]]}, "run_times": ["search of a film's placings with PET-MAD (128 atoms): 127 s on 16 vCPUs (AMD EPYC).", "r²SCAN+rVV10 relaxation of a slab, 5 runs (48 to 128 atoms): 62 to 420 s each on 16 vCPUs (AMD EPYC, Intel Xeon).", "r²SCAN+rVV10 levels of a slab (128 atoms): 114 s on 16 vCPUs (AMD EPYC)."]}